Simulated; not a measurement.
{"formula": "CaAgInF6", "space_group": "P4_2nm", "property": "Seebeck coefficient against doping and temperature", "of": {"carriers": "holes"}, "method": {"name": "Boltzmann equation at a constant relaxation time, on HSE06's bands with spin–orbit coupling, as our own script fitted them to its levels and r²SCAN's", "program": "The DFT code and BoltzTraP2 26.3.1", "known_error": "In our only tests with gaps over 1 eV in r²SCAN, on three oxides and TiCoSb, whose gaps reach 2.2 eV, it fell short of all 14 measured coefficients, typically by a third. Our checks add no k-points between the lines that a note describes, so a value can occasionally be off by several times what they show, above all where many bands cross near an edge, as in a supercell."}, "notes": ["Each mass is that of one parabolic band with as many holes and the same conductivity or Seebeck coefficient.", "While one sign of carrier conducts, the coefficient depends on how the relaxation time changes with energy, and not on its length. The second set of values has scattering in proportion to the density of states, which in doped crystals missed measurements by more, nearly always falling short, and sometimes had the wrong sign.", "Doping only moves the Fermi level in the static crystal's bands, which is crude at 10²¹ per cm³. Phonon drag and polarons are left out, and whether the crystal can be so doped or so heated isn't calculated.", "The remaining notes are on the crystal's structure and ground state.", "r²SCAN puts Cu's and Ag's filled d levels too high, so such a compound's gap is typically 1 to 2 eV too narrow, and can close."], "caution": "Some of these results are doubtful; see the notes after them.", "structure": {"cell": {"a": 5.205, "c": 10.516}, "sites": [["Ag", "2a", 0, 0, 0], ["Ca", "2a", 0, 0, 0.3303], ["In", "2a", 0, 0, 0.6659], ["F", "4c", 0.1777, 0.1777, 0.51], ["F", "4c", 0.1974, 0.1974, 0.8078], ["F", "4c", 0.2182, 0.2182, 0.179]], "relaxed_in": "r²SCAN", "starting_structure": "a calculated one from the Alexandria database"}, "values": {"net_doping_per_cm3": [1e+18, 1e+19, 1e+20, 1e+21], "seebeck_coefficient_microvolt_per_K": {"300 K": [806, 608, 409, 205], "600 K": [822, 623, 424, 221], "900 K": [827, 629, 430, 227]}, "seebeck_coefficient_with_scattering_by_density_of_states_microvolt_per_K": {"300 K": [834, 636, 437, 231], "600 K": [836, 637, 438, 233], "900 K": [835, 637, 438, 234]}, "seebeck_coefficient_by_axis_microvolt_per_K": {"a": {"300 K": [806, 608, 409, 205], "600 K": [822, 623, 424, 221], "900 K": [827, 629, 430, 227]}, "c": {"300 K": [null, null, null, null], "600 K": [null, null, null, null], "900 K": [null, null, null, null]}}, "conductivity_over_relaxation_time_1e18_per_ohm_m_s": {"300 K": [0.0059, 0.059, 0.59, 5.7], "600 K": [0.0048, 0.048, 0.48, 4.6], "900 K": [0.0037, 0.037, 0.37, 3.5]}, "conductivity_over_relaxation_time_by_axis_1e18_per_ohm_m_s": {"a": {"300 K": [0.0088, 0.088, 0.88, 8.6], "600 K": [0.0072, 0.072, 0.72, 6.9], "900 K": [0.0056, 0.056, 0.56, 5.3]}, "c": {"300 K": [null, null, null, null], "600 K": [null, null, null, null], "900 K": [null, null, null, null]}}, "fermi_level_below_the_valence_band_top_eV": {"300 K": [-0.2, -0.14, -0.08, -0.02], "600 K": [-0.43, -0.31, -0.19, -0.06], "900 K": [-0.67, -0.49, -0.31, -0.12]}, "conductivity_mass_in_electron_masses": {"300 K": [4.8, 4.8, 4.8, 4.9], "600 K": [5.9, 5.9, 5.9, 6.1], "900 K": [7.6, 7.6, 7.6, 8.0]}, "seebeck_mass_in_electron_masses": {"300 K": [11, 11, 11, 10], "600 K": [6.4, 6.4, 6.3, 5.7], "900 K": [4.4, 4.4, 4.4, 4.0]}, "highest_power_factor_over_relaxation_time_1e10_W_per_m_K2_s": {"300 K": 24, "600 K": 22, "900 K": 18}, "doping_at_that_power_factor_per_cm3": {"300 K": 1e+21, "600 K": 1e+21, "900 K": 1e+21}, "seebeck_coefficient_at_that_power_factor_microvolt_per_K": {"300 K": 205, "600 K": 221, "900 K": 227}, "gap_of_these_bands_eV": 3.95}, "ground_state": {"method": "r²SCAN", "program": "dft", "energy_above_hull_meV_per_atom": 37, "magnetic_order": "none"}, "notes_on_the_results": {"notes": ["The bands are r²SCAN's, corrected by a fit to HSE06's own levels at 36 k-points. Near the edges the fit misses a point that is left out of it by about 1 meV, on average.", "The bands have a gap of 3.95 eV, against a gap of 2.44 eV in r²SCAN with spin–orbit coupling.", "Within 0.3 eV of their top, the valence bands have maxima at R (one valley) and at R (2 valleys). Valleys with a barrier of under 15 meV between them count as one. Where two bands cross, the interpolation can make the crossing look like a valley.", "The sums count the calculated bands' states within 1.2 eV of the band edges, with BoltzTraP2's limit on the Fermi function's argument (fd._FD_XMAX) set to 60. For the second set, our script finds the mean squared velocity at each energy in bins of 0.005 meV, on up to eight randomly shifted k-meshes.", "BoltzTraP2 interpolated the bands from 441 k-points that symmetry leaves distinct, and misses further points near the edges by about 1 meV. The crystal's lattice planes lie up to 10.5 Å apart, so each k-point near a band edge was put on a line of 16 across the zone, at right angles to those planes. As a check, the sums were repeated with lines of half as many, and with a Fourier series that is smoother from one line to the next, each time with other random shifts. That changes the given tables of Seebeck coefficients and conductivities by 4% or less, with a coefficient's size taken as at least 86 μV/K and at most 500. The values along an axis are null wherever it conducts under 2% as well as the best, since the fit's errors of a few meV can exceed the bands' own dispersion along it.", "The values without an axis are for grains of all orientations side by side. It can conduct under 5% as well along c as it does at best, so the coefficient there is of little use.", "The highest power factor is sought among the dopings of 10¹⁷ to 10²¹ per cm³ that give the coefficient the carriers' own sign, and leave the Fermi level within 0.5 eV of the gap. At 300, 600 and 900 K it is still rising at one of those limits."]}, "run_times": {"this_property": ["r²SCAN+SOC single point with band energies, 6 runs (18 atoms, 36 k-points): from 16 s (bands at 11 k-points) to 69 s (bands at 53 k-points) on 16 vCPUs, summing to 4.0 min.", "Gaussian-process model of a hybrid's correction to the bands, 3 runs: 1 to 2 s each on 4 vCPUs (AMD EPYC), summing to 4 s.", "HSE06+SOC single point with band energies, 3 runs (18 atoms, 16 k-points, light settings): from 2.6 min to 3.2 min (both of those: bands at 9 k-points) on 32 vCPUs (Intel Xeon), summing to 8.5 min.", "r²SCAN+SOC single point with band energies, 4 runs (18 atoms, 36 k-points): from 81 s to 3.0 min (both of those: bands at 82 k-points) on 16 vCPUs (Intel Xeon), summing to 7.5 min.", "BoltzTraP2, band interpolation and Boltzmann transport, 3 runs (18 atoms, 20 bands): from 24 s (441 irreducible k-points) to 27 s (241 irreducible k-points) on 4 vCPUs (Intel Xeon), summing to 76 s.", "BoltzTraP2, band interpolation and search for valleys (18 atoms, 20 bands, 118 irreducible k-points): 2 s on 4 vCPUs (Intel Xeon).", "Together these used 7.7 vCPU-hours."]}}